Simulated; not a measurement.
{"material": "amorphous SiO₂/largely crystalline HfO₂ with an oxide layer of In", "family": "dipole layers between amorphous silica and largely crystalline hafnia", "design": {"dopant": "In", "codopant": null, "share": 50}, "added_cations_1e14_per_cm2": {"In": 7.26}, "method": "Learned potentials made this structure. NEP89 quenched the two films, and PET-MAD relaxed them, and then, with every mass set to 25 u, melted the middle of the stack at 5000 K, held it at 3200 K for 4.5 ps, cooled it to 1400 K in 9 ps and then to 100 K, and relaxed it. r²SCAN at 500 eV (PAW, Γ point, dipole correction) then relaxed it for up to 12 steps, towards 0.12 eV/Å. Atoms tagged 0 stayed where the potentials put them, and those tagged 2 moved as one body. The undoped stacks' and crystalline oxides' values were calculated beforehand in the DFT code, with the same PAW files. A threshold shift is the vacuum step of a blank, which is the same stack with a layer of HfO₂, less this stack's.", "check_against_measurements": "This method missed its check: for six elements, differences between mean shifts were 0.32 V off, where 0.25 was allowed and predicting no change gives 0.44. That supports a large change's direction, and not its size. The other quantities are unchecked. No measured shift was compared for In.", "limits": "There is no silicon channel, gate metal or fixed charge, and the layer was put at the interface by hand. The potentials have no explicit long-range electrostatics. PET-MAD's energies favour large dipoles more than r²SCAN's do, so it probably exaggerates differences between layers. The slab's free faces can set its gap. The melt's height is fixed by an assumed volume for each oxide, which the added thickness mostly repeats.", "note": "This is one small glass. Its step scatters from glass to glass by 0.6 to 1.2 V, depending on the layer, so only the mean of many is a prediction. A state's shares are as the DFT code divides it among the atoms, and another division would give other shares.", "zero_of_the_shifts": "The blank only adds HfO₂ to HfO₂, which should shift nothing, yet its vacuum step lies 0.26 ± 0.05 V from that of the stack with no layer, for an unknown cause. So the zero of these shifts is unsure by about that much, and those from the blank were mostly more negative than the measured ones. This layer's mean shift is negative from the blank and positive from the stack with no layer, so the calculation doesn't show which way it moves a threshold.", "threshold_shift_of_all_cells_V": {"mean": -0.026, "standard_error": 0.066, "cells": 124, "mean_from_the_stack_with_no_layer": 0.25}, "r2SCAN": {"vacuum_step_hafnia_less_silica_eV": -2.129, "slab_gap_eV": 3.181, "highest_filled_state_shares": {"Si": 0.0, "O": 0.95, "Hf": 0.01, "In": 0.03}, "lowest_empty_state_shares": {"Si": 0.02, "O": 0.54, "Hf": 0.05, "In": 0.4}, "threshold_shift_V": 0.725, "largest_force_left_eV_per_angstrom": 0.09, "dopants": {"In": {"effective_coordination_number": 4.39, "oxygen_bond_angstrom": 2.108, "share_of_its_oxygens_on_Si": 0.41, "share_of_its_oxygens_on_Hf": 0.55}}, "Si_O_Si_bridges": 42, "oxygens_on_one_Si": 12, "O_O_bonds": 0}, "structure_from_the_learned_potentials": {"cell_angstrom": [10.5, 10.5, 29.0], "elements": "Si O Si O O Si Si O Si O O O O Si O Si O O O O Si O Si O O Si Si Si O O O O Si O O Si O O O Si O O O Si O Si O O O O O O O Si Si O O O O O O O Si Si Si O Si O O Si O O O Hf O O O Hf Hf O Hf O O O O O O O O O O Hf O O O Hf O O O Hf O O O O O Hf O O O Hf O Hf O Hf Hf O Hf O O O O O Hf Hf O Hf Hf O O O Hf O Hf Hf O O Hf O O O Hf O Hf Hf In O O O O In In O In O O In In O O In O O In O", "tags": "00001100011011111111101000011110101011010100110101001100111000000000110012211121221212212221111111212211222122122122121112221111221221122122211111111111111111111111", "positions_angstrom": [[4.75, 7.036, 8.627], [2.42, 5.132, 5.881], [0.911, 1.338, 6.146], [9.968, 1.146, 5.377], [8.992, 8.35, 11.977], [7.298, 5.613, 9.321], [4.015, 5.354, 6.258], [6.361, 6.863, 8.837], [9.177, 10.267, 5.81], [9.997, 0.842, 9.896], [4.529, 2.184, 11.311], [8.077, 5.046, 7.979], [2.021, 5.845, 13.54], [3.722, 0.938, 10.538], [9.166, 9.475, 17.881], [0.57, 1.002, 11.117], [2.551, 4.488, 10.518], [10.021, 8.055, 9.528], [4.318, 0.932, 9.044], [2.087, 8.732, 9.555], [1.442, 4.681, 9.388], [4.184, 5.686, 7.867], [3.224, 8.516, 10.701], [8.884, 2.545, 8.091], [4.571, 6.675, 5.47], [6.017, 2.934, 6.233], [1.333, 4.062, 6.474], [9.986, 9.178, 13.0], [0.32, 10.269, 12.137], [0.58, 8.077, 13.569], [3.981, 9.896, 11.074], [9.097, 10.41, 7.45], [9.919, 3.635, 11.532], [2.568, 8.235, 5.489], [2.113, 1.11, 10.608], [8.727, 3.839, 7.118], [8.424, 3.162, 11.348], [6.905, 1.076, 9.804], [7.56, 3.459, 6.029], [9.502, 7.285, 10.852], [10.188, 4.301, 6.481], [6.15, 2.503, 14.296], [1.618, 2.688, 5.64], [0.97, 7.788, 8.842], [1.367, 6.231, 8.912], [9.148, 4.738, 14.244], [4.386, 8.223, 7.566], [0.325, 2.355, 11.96], [6.209, 0.022, 7.485], [5.374, 4.55, 12.771], [0.701, 8.116, 7.308], [10.209, 9.089, 5.289], [0.051, 4.201, 10.114], [1.423, 7.014, 12.645], [6.171, 10.5, 5.855], [0.667, 1.459, 7.745], [8.358, 6.212, 10.42], [6.268, 4.518, 10.038], [4.186, 7.309, 10.109], [5.818, 1.536, 5.394], [7.659, 10.104, 5.28], [1.819, 3.884, 7.996], [4.148, 8.184, 5.944], [5.887, 1.155, 8.595], [1.2, 8.951, 6.003], [4.926, 4.071, 5.841], [9.696, 1.158, 8.336], [5.078, 9.391, 5.354], [0.384, 6.633, 11.45], [6.124, 4.112, 14.1], [1.77, 10.483, 6.015], [5.759, 2.565, 7.804], [4.013, 9.293, 17.87], [4.312, 2.473, 23.296], [0.311, 9.477, 21.708], [6.592, 2.722, 17.971], [9.879, 4.658, 12.801], [5.206, 9.398, 19.636], [6.978, 7.723, 22.193], [6.628, 9.391, 18.206], [4.314, 5.972, 23.295], [3.168, 0.724, 23.718], [1.537, 9.644, 18.121], [5.611, 7.722, 23.666], [6.834, 0.734, 16.428], [0.314, 5.975, 21.708], [5.562, 9.476, 21.709], [4.002, 6.199, 17.741], [0.359, 4.223, 23.663], [8.088, 2.473, 21.904], [8.09, 5.974, 21.902], [5.484, 2.24, 16.22], [6.657, 7.676, 20.05], [1.458, 0.77, 20.1], [1.304, 1.966, 17.827], [5.194, 6.041, 19.606], [5.429, 4.444, 15.585], [4.897, 7.947, 15.305], [8.418, 4.223, 23.716], [0.067, 5.948, 19.62], [5.559, 2.474, 21.709], [3.17, 7.724, 23.717], [7.532, 4.94, 14.127], [1.453, 7.792, 19.994], [0.308, 2.472, 21.705], [9.563, 2.472, 23.292], [3.167, 4.224, 23.72], [1.181, 7.753, 16.41], [5.609, 4.222, 23.665], [9.566, 9.472, 23.296], [6.722, 0.826, 19.942], [9.563, 5.972, 23.293], [0.362, 0.724, 23.665], [8.03, 4.234, 18.537], [1.727, 4.224, 22.192], [2.84, 9.474, 21.906], [2.958, 0.662, 17.973], [5.562, 5.973, 21.708], [4.03, 2.624, 17.83], [1.453, 5.973, 18.212], [1.446, 4.062, 19.965], [8.42, 0.725, 23.72], [4.314, 9.474, 23.294], [6.977, 0.723, 22.194], [9.18, 2.541, 17.896], [0.115, 9.545, 19.558], [7.975, 7.695, 18.4], [9.136, 5.894, 18.099], [2.837, 2.474, 21.907], [2.841, 5.972, 21.906], [5.282, 2.565, 19.596], [5.61, 0.725, 23.667], [1.726, 0.723, 22.19], [2.513, 7.771, 18.203], [4.074, 7.718, 19.828], [8.089, 9.474, 21.912], [1.728, 7.723, 22.191], [4.191, 0.737, 19.584], [8.42, 7.721, 23.719], [0.361, 7.725, 23.664], [6.976, 4.223, 22.191], [9.48, 7.764, 19.776], [7.915, 0.651, 18.272], [0.177, 2.378, 19.613], [9.661, 8.125, 15.736], [7.68, 7.666, 16.372], [4.203, 4.296, 19.788], [6.725, 4.183, 20.086], [2.652, 7.863, 12.031], [5.579, 9.562, 16.214], [6.61, 2.542, 11.152], [9.288, 9.635, 14.372], [0.217, 2.858, 16.342], [1.863, 4.108, 16.229], [9.408, 0.723, 19.724], [2.758, 4.318, 18.176], [5.73, 6.399, 16.246], [9.806, 5.974, 15.081], [9.338, 3.333, 15.037], [1.42, 5.953, 15.469], [9.443, 4.147, 19.923], [6.626, 5.882, 18.12], [4.4, 4.528, 11.035], [4.105, 0.759, 16.178]]}, "structure_after_r2SCAN": {"cell_angstrom": [10.5, 10.5, 29.0], "elements": "Si O Si O O Si Si O Si O O O O Si O Si O O O O Si O Si O O Si Si Si O O O O Si O O Si O O O Si O O O Si O Si O O O O O O O Si Si O O O O O O O Si Si Si O Si O O Si O O O Hf O O O Hf Hf O Hf O O O O O O O O O O Hf O O O Hf O O O Hf O O O O O Hf O O O Hf O Hf O Hf Hf O Hf O O O O O Hf Hf O Hf Hf O O O Hf O Hf Hf O O Hf O O O Hf O Hf Hf In O O O O In In O In O O In In O O In O O In O", "tags": "00001100011011111111101000011110101011010100110101001100111000000000110012211121221212212221111111212211222122122122121112221111221221122122211111111111111111111111", "positions_angstrom": [[4.75, 7.036, 8.627], [2.42, 5.132, 5.881], [0.911, 1.338, 6.146], [9.968, 1.146, 5.377], [8.993, 8.323, 11.99], [7.3, 5.616, 9.307], [4.015, 5.354, 6.258], [6.361, 6.863, 8.837], [9.177, 10.267, 5.81], [9.976, 0.824, 9.898], [4.491, 2.163, 11.242], [8.077, 5.046, 7.979], [2.108, 5.812, 13.468], [3.711, 0.905, 10.484], [9.352, 9.226, 17.746], [0.579, 0.951, 11.09], [2.54, 4.541, 10.536], [10.026, 8.06, 9.539], [4.312, 0.894, 8.998], [2.092, 8.724, 9.549], [1.44, 4.683, 9.382], [4.184, 5.686, 7.867], [3.231, 8.51, 10.691], [8.884, 2.545, 8.091], [4.571, 6.675, 5.47], [6.017, 2.934, 6.233], [1.333, 4.062, 6.474], [10.0, 9.144, 12.997], [0.337, 10.227, 12.13], [0.587, 8.022, 13.575], [4.002, 9.884, 11.057], [9.097, 10.41, 7.45], [9.976, 3.591, 11.532], [2.568, 8.235, 5.489], [2.101, 1.033, 10.543], [8.727, 3.839, 7.118], [8.47, 3.133, 11.47], [6.887, 1.09, 9.821], [7.56, 3.459, 6.029], [9.503, 7.275, 10.848], [10.188, 4.301, 6.481], [6.405, 2.288, 14.202], [1.618, 2.688, 5.64], [0.97, 7.788, 8.842], [1.344, 6.226, 8.902], [9.267, 4.624, 14.24], [4.386, 8.223, 7.566], [0.391, 2.312, 11.935], [6.209, 0.022, 7.485], [5.609, 4.232, 12.622], [0.701, 8.116, 7.308], [10.209, 9.089, 5.289], [0.057, 4.171, 10.104], [1.45, 6.989, 12.623], [6.171, 10.5, 5.855], [0.667, 1.459, 7.745], [8.361, 6.202, 10.417], [6.281, 4.502, 10.003], [4.183, 7.3, 10.108], [5.818, 1.536, 5.394], [7.659, 10.104, 5.28], [1.819, 3.884, 7.996], [4.148, 8.184, 5.944], [5.887, 1.155, 8.595], [1.2, 8.951, 6.003], [4.926, 4.071, 5.841], [9.696, 1.158, 8.336], [5.078, 9.391, 5.354], [0.387, 6.623, 11.446], [6.299, 3.894, 14.025], [1.77, 10.483, 6.015], [5.759, 2.565, 7.804], [4.195, 9.042, 17.719], [4.453, 2.226, 23.174], [0.452, 9.23, 21.586], [6.756, 2.462, 17.849], [10.011, 4.607, 12.809], [5.359, 9.158, 19.514], [7.119, 7.476, 22.072], [6.798, 9.163, 18.11], [4.455, 5.725, 23.173], [3.31, 0.477, 23.596], [1.727, 9.422, 18.037], [5.752, 7.474, 23.544], [7.001, 0.476, 16.307], [0.455, 5.728, 21.586], [5.703, 9.229, 21.588], [4.16, 5.972, 17.606], [0.5, 3.976, 23.541], [8.229, 2.226, 21.783], [8.231, 5.726, 21.781], [5.664, 1.986, 16.086], [6.806, 7.417, 19.927], [1.591, 0.535, 19.994], [1.46, 1.703, 17.688], [5.344, 5.8, 19.484], [5.508, 4.193, 15.459], [5.086, 7.695, 15.131], [8.559, 3.976, 23.594], [0.221, 5.712, 19.496], [5.7, 2.227, 21.587], [3.311, 7.477, 23.595], [7.641, 4.826, 14.152], [1.6, 7.537, 19.866], [0.45, 2.225, 21.583], [9.704, 2.225, 23.171], [3.308, 3.977, 23.599], [1.36, 7.574, 16.334], [5.75, 3.975, 23.544], [9.707, 9.225, 23.174], [6.872, 0.593, 19.829], [9.704, 5.725, 23.171], [0.503, 0.477, 23.543], [8.192, 3.985, 18.423], [1.868, 3.976, 22.07], [2.981, 9.227, 21.784], [3.143, 0.421, 17.803], [5.703, 5.726, 21.586], [4.188, 2.379, 17.704], [1.604, 5.73, 18.077], [1.602, 3.815, 19.829], [8.561, 0.478, 23.598], [4.455, 9.226, 23.173], [7.118, 0.476, 22.073], [9.35, 2.3, 17.785], [0.277, 9.307, 19.44], [8.126, 7.447, 18.292], [9.286, 5.655, 18.007], [2.978, 2.227, 21.785], [2.982, 5.725, 21.784], [5.437, 2.321, 19.474], [5.751, 0.478, 23.545], [1.867, 0.476, 22.069], [2.67, 7.542, 18.072], [4.227, 7.479, 19.712], [8.23, 9.227, 21.79], [1.869, 7.476, 22.07], [4.348, 0.49, 19.434], [8.56, 7.474, 23.598], [0.502, 7.478, 23.542], [7.117, 3.976, 22.07], [9.63, 7.533, 19.662], [8.069, 0.412, 18.158], [0.336, 2.132, 19.488], [9.812, 8.004, 15.666], [7.825, 7.455, 16.276], [4.36, 4.057, 19.654], [6.88, 3.934, 19.962], [2.642, 7.897, 12.032], [5.758, 9.3, 16.062], [6.645, 2.569, 11.157], [9.342, 9.584, 14.392], [0.366, 2.613, 16.211], [1.996, 3.879, 16.099], [9.555, 0.476, 19.596], [2.922, 4.077, 18.033], [5.88, 6.154, 16.114], [9.939, 5.837, 15.092], [9.432, 3.202, 15.006], [1.554, 5.752, 15.413], [9.596, 3.898, 19.807], [6.773, 5.627, 17.987], [4.402, 4.406, 10.984], [4.288, 0.515, 16.027]]}, "run_times": ["melt and quench of 2 cells with the learned potential PET-MAD, 64 runs (164 atoms): 2,241 to 4,167 s each on 4 vCPUs (AMD EPYC, Intel Xeon).", "r²SCAN relaxation, 127 runs (164 atoms): 98 to 1,196 s each on 16 vCPUs (AMD EPYC, Intel Xeon).", "HSE06 single point, 4 runs (164 atoms): 420 to 508 s each on 16 vCPUs (AMD EPYC)."]}